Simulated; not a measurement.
{"formula": "SrSnF4", "space_group": "P4/mmm", "property": "Bader charges", "method": {"name": "r²SCAN, with Bader's analysis of the density", "program": "our DFT code", "known_error": "In our tests on over 100 crystals, our DFT code's and VASP's mean charges of an element differed by 0.01 e in the median, and by about 0.3 e at most, in perchlorates, where our DFT code's match a calculation with all the electrons."}, "notes": ["A Bader charge is not an oxidation state: in a salt it's usually smaller, and in an alloy it also counts how the atoms share the space.", "Our own script averages the atoms' charges, and gives any maximum of the density on a bond between two like atoms of a non-metal or metalloid to those atoms.", "The values leave out spin–orbit coupling.", "The remaining notes are on the crystal's structure and ground state.", "The gap of a halide in r²SCAN is typically 25 to 35% too narrow, by our tests."], "caution": "The crystal's structure or ground state is in some doubt; see the notes after the results.", "structure": {"cell": {"a": 4.107, "c": 5.799}, "sites": [["Sr", "1a", 0, 0, 0], ["Sn", "1d", 0.5, 0.5, 0.5], ["F", "4i", 0, 0.5, 0.2484]], "relaxed_in": "r²SCAN", "starting_structure": "a calculated one from the Alexandria database"}, "values": {"mean_charges_e": {"Sr": 1.72, "Sn": 1.67, "F": -0.85}, "mean_basin_volumes_Å3": {"Sr": 16.4, "Sn": 19.2, "F": 15.3}}, "ground_state": {"method": "r²SCAN", "program": "our DFT code", "energy_above_hull_meV_per_atom": 80, "magnetic_order": "none"}, "notes_on_the_results": {"notes": ["The remaining notes are on the crystal's structure and ground state.", "Another structure of this formula, one built by analogy with a form of BaSnF₄, in space group P4/nmm, lies 53 meV per atom below the crystal."]}, "run_times": {"this_property": ["Our DFT code, r²SCAN single point with Bader charges (6 atoms, 392 k-points): 5 s on 4 vCPUs (AMD EPYC)."]}}